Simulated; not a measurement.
{"formula": "CuRhGeS4", "space_group": "Imma", "property": "effective masses", "method": {"name": "r²SCAN without spin–orbit coupling or phonons, as the bare bands' conductivity masses, averaged over each edge's carriers at 300 K", "program": "The DFT code and BoltzTraP2 26.3.1", "known_error": "We have no test on the edges of a gap that may lie between d levels, whose masses depend strongly on the functional."}, "notes": ["A carrier's mass is the harmonic mean over directions.", "The distance to the next band is the least at one k-point, among the states within 0.1 eV of the edge.", "Coordinates of k are in the reciprocal axes of the conventional cell.", "The remaining notes are on the crystal's structure and ground state.", "r²SCAN puts Cu's and Ag's filled d levels too high, so such a compound's gap is typically 0.6 to 1.1 eV too narrow, and can close."], "caution": "Some of these results are doubtful; see the notes after them.", "values": {"electron_mass_mₑ": 0.44, "electron_masses_by_direction_mₑ": {"along a": 0.38, "along c": 0.4, "along b": 0.63}, "electron_density_of_states_mass_mₑ": 0.43, "effective_density_of_conduction_states_at_300_K_per_cm3": 7e+18, "conduction_bottom_at": "Γ", "distance_to_the_next_conduction_band_eV": 0.37, "hole_mass_mₑ": 0.9, "hole_masses_by_direction_mₑ": {"along b": 0.57, "along c": 1.0, "along a": 1.7}, "hole_density_of_states_mass_mₑ": 1.6, "effective_density_of_valence_states_at_300_K_per_cm3": 5.1e+19, "valence_top_at": "near k = (0, 0, 0.27)", "distance_to_the_next_valence_band_eV": 0.02}, "structure": {"cell": {"a": 6.99, "b": 7.059, "c": 9.795}, "sites": [["Cu", "4e", 0, 0.25, 0.6199], ["Rh", "4a", 0, 0, 0], ["Ge", "4c", 0.25, 0.25, 0.25], ["S", "8h", 0, 0.0109, 0.2413], ["S", "8i", 0.2271, 0.25, 0.0079]], "relaxed_in": "r²SCAN", "starting_structure": "a calculated one from the Alexandria database"}, "ground_state": {"method": "r²SCAN", "program": "dft", "energy_above_hull_meV_per_atom": 0, "magnetic_order": "none"}, "notes_on_the_results": {"notes": ["HSE06 puts the valence top near k = (0, 0.25, 0), so the holes' masses may differ from these.", "The gap of these bands, 0.66 eV, is well under HSE06's with spin–orbit coupling, 1.22, but HSE06 can overstate the gaps of such compounds, so either may be the nearer."]}, "run_times": {"this_property": ["r²SCAN single point with band energies, 6 runs (14 atoms, 5×5×5 k-mesh): from 8 s (bands at 46 k-points) to 15 s (bands at 246 k-points) on 16 vCPUs (AMD EPYC), summing to 65 s.", "r²SCAN single point with band energies (14 atoms, 5×5×5 k-mesh, bands at 1 k-point): 15 s on 4 vCPUs (AMD EPYC).", "BoltzTraP2, band interpolation and Boltzmann transport (14 atoms, 7 bands, 705 irreducible k-points): 19 s on 4 vCPUs (AMD EPYC).", "Together these used 20 vCPU-minutes."]}}